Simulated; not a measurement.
{"formula": "Dy2FeGa8", "space_group": "P4/mmm", "property": "altermagnetism and spin splitting", "method": {"name": "r²SCAN", "program": "our DFT code", "known_error": "Its classing of a given order agreed with a second analysis for all 137 antiferromagnets in our tests, so it is as sure as the calculated order and structure."}, "notes": ["In the calculated order, spins are opposed in all of the Fe–Fe pairs at 4.21 Å and in none at 5.95 Å. The real crystal's pattern can be another.", "The class leaves out the moments of the 4f electrons that are held in the core, and so holds only while those have no order of their own.", "The remaining notes are on the crystal's structure and ground state.", "Dy is calculated as trivalent, with its 4f electrons held in the core, so their moment and levels are left out. Its PAW file is pslibrary's, regenerated with an added f projector that was set by agreement with VASP.", "r²SCAN puts the magnetic metals Cr, Fe and Co too low in energy beside many of their compounds, so one that has been made can seem unstable, most of all where that element is among its competing phases.", "r²SCAN can give a metal moments that are too large, or that the real one lacks, and can choose the wrong order."], "structure": {"cell": {"a": 4.21, "c": 11.09}, "sites": [["Dy", "2g", 0, 0, 0.3077], ["Fe", "1a", 0, 0, 0], ["Ga", "2e", 0, 0.5, 0.5], ["Ga", "2h", 0.5, 0.5, 0.3061], ["Ga", "4i", 0, 0.5, 0.1174]], "relaxed_in": "r²SCAN", "starting_structure": "a calculated one from the Materials Project"}, "values": {"is_altermagnet_without_4f_moments": false, "largest_spin_moment_within_a_sphere_without_4f_moments_μB": 2.03}, "ground_state": {"method": "r²SCAN", "program": "our DFT code", "energy_above_hull_meV_per_atom": 16, "magnetic_order_without_4f_moments": "antiferromagnetic"}, "notes_on_the_results": {"notes": ["It isn't an altermagnet, since a translation takes one spin's atoms to the other's, which makes the two spins' bands the same at every k-point. None of the orders that were searched is one."]}}